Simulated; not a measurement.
{"material": "amorphous In₅₆W₁₇Al₁₅Si₁₂ oxide", "family": "amorphous oxide semiconductors", "design": {"base": "In", "second": "Al", "second_percent": 15, "third": "Si", "third_percent": 12, "fourth": "W", "fourth_percent": 17}, "nominal_atomic_percent": {"Al": 5.33, "In": 19.89, "O": 64.48, "Si": 4.26, "W": 6.04}, "method": "One cell of this glass, which learned potentials quenched from the melt and DFT then relaxed. One cell's values scatter about the glass's. Springs kept the hot anions from pairing. So fast a quench leaves more disorder than a real glass has, and the composition may really crystallise or unmix. VASP then calculated the cells in r²SCAN+rVV10 at one k-point, without spin. A cell counts as relaxed if no force is over 0.15 eV/Å. A learned potential proposes how the ions follow a strain or a field, and directions in which it slides are pinned. That can leave one cell's modulus a fifth too high. The moduli are Voigt's averages, an upper bound. Neighbours are counted within 1.32 times the cation's usual distance to its three nearest anions, and their means are over the cations. The mean bond length averages each kind of bond's median. The formation energy is from the elements' crystals and molecules, whose runs had their own cutoff and k-meshes, with no correction. The electrons' responses are plain r²SCAN's. The spectrum is of independent electrons on a finer mesh, with the empty bands raised by HSE06's shift. Tauc's line is fitted where α is 30,000 to 200,000 per cm, and no gap is given where it ends well below the cells' lowest transitions. The index is at 633 nm, from ε∞ in a finite field, with that spectrum's dispersion.", "check_against_measurements": {"summary": "Against measurements on dense films and bulk glasses of oxides and oxynitrides, this method's mean error, and its root-mean-square error in a change, were: density 1% low and 5% (45 cases); Young's modulus 18% low and 21% (29 cases); index 1% high and 3% (34 cases); dielectric constant κ 3% low and 37% (76 cases); Tauc gap 13% low and 23% (31 cases, and 1 with no value). Over amorphous materials of all sorts, they were 1% high and 2% for 50 bond lengths, and 1% high and 13% for 53 coordination numbers. No formation energy or thermal conductivity was compared.", "properties": {"density": {"bar": "met", "least_change_taken_as_resolved": "12%"}, "Young's modulus": {"bar": "missed, with an error in a change of 21% (23% among films), against a bar of 11% and 64% for predicting no change", "least_change_taken_as_resolved": "26%"}, "refractive index": {"bar": "missed, with an error in a change of 4.1% among films, against a bar of 3.5% and 19% for predicting no change", "least_change_taken_as_resolved": "7%"}, "dielectric constant κ": {"bar": "missed, with an error in a change of 37% (45% among films), against a bar of 15% and 90% for predicting no change", "least_change_taken_as_resolved": "57%"}, "mean bond length": {"bar": "missed, with an error in a change of 2.7% among films, against a bar of 2% and 22% for predicting no change", "least_change_taken_as_resolved": "4%"}, "mean coordination number": {"bar": "missed, with an error in a change of 13% (15% among films), against a bar of 10% and 69% for predicting no change", "least_change_taken_as_resolved": "17%"}}}, "atoms_in_the_cell": {"Al": 5, "In": 19, "O": 62, "Si": 4, "W": 6}, "density_g_per_cm3": 6.177, "mean_coordination": 5.265, "mean_bond_length_angstrom": 2.023, "formation_energy_ev_per_atom": -2.244, "failures": ["It gave no elastic constants. They came out unstable, which this method's noise can cause."], "structure_from_the_learned_potential": {"cubic_cell_side_angstrom": 10.71, "positions_angstrom": {"Al": [[5.272, 8.346, 3.095], [3.977, 7.286, 8.034], [8.615, 8.178, 7.189], [5.489, 5.513, 1.526], [0.172, 3.873, 1.488]], "In": [[8.446, 8.407, 2.634], [10.684, 9.608, 9.273], [2.38, 1.46, 8.893], [3.19, 9.574, 5.664], [6.006, 2.013, 9.249], [10.285, 10.547, 6.231], [0.344, 0.816, 1.018], [2.93, 5.841, 0.075], [7.887, 2.97, 1.021], [1.085, 6.998, 7.755], [5.534, 0.694, 1.912], [5.683, 9.942, 8.1], [3.411, 9.441, 0.255], [9.45, 2.662, 4.057], [10.686, 6.05, 4.212], [7.455, 5.361, 3.654], [5.532, 2.642, 4.427], [2.864, 5.124, 5.243], [6.558, 7.488, 9.908]], "O": [[6.742, 9.044, 3.807], [4.101, 6.109, 6.558], [1.006, 5.274, 0.622], [7.075, 4.826, 1.631], [8.406, 6.464, 9.828], [3.338, 0.969, 5.242], [6.728, 0.704, 6.807], [9.466, 4.335, 5.528], [9.462, 10.32, 0.103], [2.747, 8.342, 7.232], [4.563, 8.566, 9.307], [8.354, 0.863, 4.762], [2.838, 7.618, 1.325], [5.764, 2.505, 0.546], [4.622, 3.969, 5.581], [1.123, 9.77, 4.92], [6.733, 5.399, 5.62], [7.393, 8.609, 8.331], [1.477, 0.517, 7.165], [3.968, 4.546, 1.479], [1.671, 2.752, 1.588], [0.268, 1.912, 9.84], [2.343, 2.952, 7.246], [8.939, 6.541, 6.781], [3.627, 0.916, 0.766], [9.807, 9.819, 3.165], [1.996, 3.327, 4.629], [8.221, 2.239, 9.709], [5.698, 6.638, 2.893], [1.096, 6.036, 5.913], [2.43, 5.898, 3.378], [9.821, 2.285, 1.893], [10.368, 4.399, 3.09], [7.58, 0.654, 1.538], [3.587, 8.31, 3.822], [3.205, 3.135, 10.074], [8.807, 6.85, 3.938], [1.503, 10.355, 2.265], [0.159, 1.613, 5.204], [5.104, 6.371, 0.101], [9.555, 0.426, 8.168], [5.352, 3.565, 8.015], [9.682, 7.086, 1.368], [4.372, 0.805, 8.651], [10.496, 5.373, 8.532], [2.765, 6.3, 8.85], [8.413, 9.314, 5.862], [9.522, 4.385, 0.382], [7.416, 3.237, 3.708], [7.581, 4.555, 7.874], [4.369, 2.36, 2.749], [0.968, 7.917, 3.204], [4.924, 9.428, 1.721], [5.304, 9.458, 6.047], [5.676, 6.472, 8.161], [6.735, 10.709, 9.863], [1.714, 10.386, 10.115], [0.373, 7.554, 9.812], [5.833, 0.656, 4.064], [9.78, 2.982, 7.713], [7.477, 8.776, 0.769], [10.358, 8.656, 7.46]], "Si": [[9.613, 1.905, 8.9], [7.822, 10.326, 0.295], [0.653, 9.55, 3.375], [2.516, 7.419, 2.908]], "W": [[9.987, 6.185, 10.603], [1.943, 1.971, 5.811], [3.438, 2.725, 1.119], [5.661, 5.017, 6.995], [9.237, 4.784, 7.28], [7.004, 10.494, 5.268]]}}, "structure_relaxed_by_dft": {"cubic_cell_side_angstrom": 10.674, "positions_angstrom": {"Al": [[5.267, 8.309, 3.08], [3.99, 7.269, 7.964], [8.571, 8.159, 7.168], [5.497, 5.505, 1.504], [0.178, 3.843, 1.452]], "In": [[8.445, 8.398, 2.624], [10.625, 9.541, 9.272], [2.352, 1.497, 8.896], [3.2, 9.547, 5.628], [5.973, 2.054, 9.249], [10.258, 10.492, 6.241], [0.374, 0.796, 1.035], [2.942, 5.752, 0.023], [7.855, 2.95, 1.081], [1.097, 6.972, 7.725], [5.502, 0.682, 1.922], [5.654, 9.951, 8.088], [3.389, 9.384, 0.247], [9.446, 2.636, 4.024], [0.028, 6.038, 4.147], [7.52, 5.344, 3.597], [5.57, 2.658, 4.422], [2.84, 5.061, 5.244], [6.546, 7.469, 9.855]], "O": [[6.732, 9.023, 3.79], [4.115, 6.103, 6.478], [1.011, 5.237, 0.587], [7.096, 4.85, 1.578], [8.382, 6.441, 9.749], [3.339, 0.981, 5.28], [6.694, 0.729, 6.791], [9.431, 4.305, 5.479], [9.424, 10.291, 0.129], [2.747, 8.324, 7.19], [4.547, 8.542, 9.26], [8.283, 0.896, 4.714], [2.849, 7.548, 1.296], [5.711, 2.513, 0.595], [4.557, 3.865, 5.64], [1.134, 9.707, 4.926], [6.691, 5.235, 5.512], [7.391, 8.648, 8.332], [1.456, 0.545, 7.164], [3.984, 4.538, 1.514], [1.668, 2.739, 1.593], [0.265, 1.931, 9.832], [2.274, 2.999, 7.243], [8.831, 6.509, 6.773], [3.612, 0.917, 0.751], [9.807, 9.826, 3.139], [1.909, 3.306, 4.589], [8.175, 2.228, 9.716], [5.702, 6.617, 2.872], [1.078, 5.99, 5.896], [2.382, 5.86, 3.381], [9.807, 2.262, 1.885], [10.256, 4.418, 3.022], [7.551, 0.656, 1.576], [3.586, 8.263, 3.803], [3.178, 3.19, 10.067], [8.816, 6.869, 3.958], [1.564, 10.339, 2.291], [0.137, 1.584, 5.211], [5.103, 6.312, 0.047], [9.521, 0.415, 8.176], [5.266, 3.646, 8.101], [9.632, 7.037, 1.355], [4.343, 0.858, 8.612], [10.466, 5.359, 8.484], [2.789, 6.263, 8.775], [8.404, 9.301, 5.84], [9.491, 4.344, 0.338], [7.415, 3.201, 3.573], [7.522, 4.476, 7.792], [4.315, 2.365, 2.804], [0.977, 7.899, 3.158], [4.892, 9.389, 1.717], [5.311, 9.406, 6.037], [5.709, 6.505, 8.05], [6.663, 0.03, 9.881], [1.691, 10.347, 10.099], [0.407, 7.519, 9.791], [5.762, 0.642, 4.065], [9.718, 2.971, 7.701], [7.443, 8.747, 0.776], [10.317, 8.601, 7.437]], "Si": [[9.566, 1.899, 8.898], [7.781, 10.303, 0.318], [0.683, 9.527, 3.372], [2.521, 7.374, 2.878]], "W": [[9.958, 6.136, 10.543], [1.924, 1.981, 5.818], [3.454, 2.721, 1.147], [5.649, 4.985, 6.958], [9.197, 4.758, 7.226], [6.972, 10.46, 5.247]]}}, "run_times": ["melt and quench on the learned potential PET-MAD-S 1.6 (with VASP's single points, to correct its pressure), 6 runs (96 to 104 atoms): 2,040 to 3,646 s each on 16 vCPUs (AMD EPYC, Intel Xeon).", "r²SCAN+rVV10 relaxation in VASP, 6 runs (96 to 104 atoms): 958 to 2,897 s each on 16 vCPUs (AMD EPYC, Intel Xeon).", "r²SCAN response to a field in VASP, 4 runs (96 to 104 atoms): 1,370 to 3,861 s each on 16 vCPUs (AMD EPYC, Intel Xeon).", "r²SCAN+rVV10 force constants in VASP, 4 runs (96 to 104 atoms): 902 to 1,121 s each on 16 vCPUs (AMD EPYC, Intel Xeon).", "r²SCAN+rVV10 elastic constants in VASP, 5 runs (96 to 104 atoms): 1,174 to 1,864 s each on 16 vCPUs (AMD EPYC, Intel Xeon).", "HSE06 levels in VASP, 4 runs (96 to 104 atoms): 277 to 359 s each on 16 vCPUs (AMD EPYC, Intel Xeon).", "r²SCAN optical spectrum in VASP, 4 runs (96 to 104 atoms): 1,375 to 3,732 s each on 16 vCPUs (AMD EPYC).", "r²SCAN+rVV10 elastic constants in VASP, with no result: 1,409 s on 16 vCPUs (AMD EPYC)."]}